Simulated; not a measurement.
{"formula": "Y4S3", "space_group": "R-3m", "property": "orbital make-up of the electronic states", "method": {"name": "r²SCAN+rVV10, with Löwdin's projections of the states", "program": "our DFT code", "known_error": "In our tests on 61 crystals, our DFT code and VASP agreed within 0.05 eV on a centre and 1 point on a share nine times in ten, but another choice of orbitals often changes a share by 10 to 60% of itself, and typically moves a centre by 0.1 eV, or by 0.3 for an early metal's d and 0.7 for a metal's p."}, "notes": ["Our DFT code projects the states on free atoms' orbitals, made orthogonal by Löwdin's method, and our own script averages over energy, so counts and shares are approximate.", "A shell's centre is the mean energy of the middle 80% of its filled states, over all its element's atoms, and its marks are the means around their 10% and 90% points. Its count includes its share of the bonds, so a formally empty shell has one too.", "Energies are from the Fermi level, and states are counted down to −17 eV. A shell may have gaps between its marks, so its centre is a mean and needn't be a level. Weight in a distant band can pull a mark far out, and the centre too.", "Densities of states are of both spins, and are converged to about 5%, except beside narrow peaks and in dips. Those at the Fermi level are averaged over about 0.1 eV, so beside a steep edge they take in its tail.", "The rest of the states lies in shells that aren't named, such as most elements' outer s, or in no orbital, as between the atoms. Most metals' empty p shells aren't projected on, so their neighbours' counts and shares take in part of that weight.", "The d shell of Y is wide enough to take in part of the neighbours' states, so its weight in the filled states and at the Fermi level can be too high."], "caution": "The crystal's structure or ground state is in some doubt; see the notes after the results.", "values": {"filled_shells": {"Y 4d": {"electrons_per_atom": 2.2, "centre_eV": null, "lower_mark_eV": null, "upper_mark_eV": -0.3}, "S 3p": {"electrons_per_atom": 4.6, "centre_eV": -5.49, "lower_mark_eV": -6.5, "upper_mark_eV": -4.6}}, "states_at_the_fermi_level_per_eV_per_atom": 0.36, "mean_states_per_eV_per_atom_in_ranges_from_the_fermi_level": {"−1.5 to 0 eV": 0.44, "−0.3 to 0 eV": 0.44, "0 to 0.3 eV": 0.69, "0 to 1.5 eV": 0.63}, "shares_at_the_fermi_level_percent": {"Y 4d": 85, "S 3p": 5, "the rest": 9}, "states_at_the_fermi_level_per_eV_per_atom_of_its_element": {"Y 4d": 0.54, "S 3p": 0.045}}, "structure": {"cell": {"a": 3.835, "c": 37.969}, "sites": [["Y", "6c", 0, 0, 0.128], ["Y", "6c", 0, 0, 0.378], ["S", "3a", 0, 0, 0], ["S", "6c", 0, 0, 0.2479]], "relaxed_in": "r²SCAN+rVV10", "starting_structure": "a calculated one from the Alexandria database"}, "ground_state": {"method": "r²SCAN+rVV10", "program": "our DFT code", "energy_above_hull_meV_per_atom": 19, "magnetic_order": "none"}, "notes_on_the_results": {"notes": ["Part of Y 4d lies far down, among the s bands, which pull its lower mark down to −10.0 eV, and can pull its centre too, which comes out at −3.11 eV, so neither is given as a value.", "Within 1.5 eV of the Fermi level the density of states, per eV and atom and averaged over about 0.1 eV, is highest (0.81) at +0.25 eV. It stays above half of that from +0.03 to +0.42 eV. Within 1.5 eV of the Fermi level it is lowest (0.21) at −1.45 eV.", "The remaining notes are on the crystal's structure and ground state.", "Another structure of this formula, one built by analogy with a form of Dy₂Y₂S₃, in space group C2/m, lies 17 meV per atom below the crystal."]}, "run_times": {"this_property": ["Our DFT code, r²SCAN+rVV10 single point with density of states (7 atoms, 11×11×11 k-mesh, 20×20×20 k-mesh for the density of states): 35 s on 16 vCPUs (AMD EPYC)."]}}